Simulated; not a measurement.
{"formula": "CaNb2O6", "space_group": "Pbcn", "property": "relaxed structure and ground state", "method": {"name": "optB86b-vdW", "program": "VASP 6.6.1", "in_general": "The crystal is relaxed with density functional theory in VASP, a plane-wave PAW code, using optB86b-vdW, a nonlocal van der Waals functional, with spin. DFT starts from a learned potential's guess (PET-MAD or PET-OMat) where that lies near the starting structure, and from the starting structure too where the guess goes far. A few collinear magnetic orders are tried wherever a moment survives, and the relaxation keeps the starting symmetry unless such an order lowers it. All this is at 0 K, for perfectly ordered crystals, without zero-point energy, spin–orbit coupling or a Hubbard U. VASP gives the energies, forces and stresses, and our own optimiser moves the atoms and the cell, with the stress corrected for the finite cutoff."}, "structure": {"cell": {"a": 14.998, "b": 5.77, "c": 5.224}, "sites": [["Ca", "4c", 0, 0.2234, 0.25], ["Nb", "8d", 0.165, 0.3139, 0.6988], ["O", "8d", 0.0883, 0.0956, 0.593], ["O", "8d", 0.0987, 0.4306, 0.9894], ["O", "8d", 0.2426, 0.3612, 0.374]], "relaxed_in": "optB86b-vdW", "starting_structure": "a measured one from the Crystallography Open Database", "before_relaxation": {"space_group": "Pbcn", "cell": {"a": 14.926, "b": 5.752, "c": 5.204}, "sites": [["Ca", "4c", 0, 0.2244, 0.25], ["Nb", "8d", 0.1653, 0.3166, 0.7013], ["O", "8d", 0.0893, 0.0997, 0.596], ["O", "8d", 0.1003, 0.428, 0.9944], ["O", "8d", 0.2424, 0.3649, 0.3734]]}}, "values": {"volume_Å3_per_atom": 12.56, "density_g_per_cm3": 4.73, "formation_energy_eV_per_atom": -3.057, "band_gap_eV": 3.72, "least_direct_gap_eV": 3.79, "magnetic_order": "none"}, "measured": ["Measured at an unlisted temperature: a = 14.926 Å, b = 5.752 Å and c = 5.204 Å (Cummings and Simonsen, American Mineralogist 55, 90, 1970; COD 9000191). The relaxed volume is 1.2% larger. In the measured cell, the relaxed fractional coordinates put every atom within 0.04 Å of its measured place."], "notes_on_the_results": {"notes": ["Relaxed CaNb₂O₆: space group Pbcn, 36 atoms in the primitive cell, 12.56 Å³ per atom, 4.73 g/cm³", "Neighbours: Ca has 8 O (6 at 2.34 to 2.41 and 2 at 2.78 Å). Nb has 6 O (5 at 1.79 to 2.09 and 1 at 2.39 Å) [NbO₆ octahedron, uneven bonds, angles 71 to 104°]. O1 has 1 Nb at 1.79 Å and 2 Ca at 2.35 and 2.41 Å. O2 has 2 Nb at 1.94 and 2.09 Å (114° apart) and 2 Ca at 2.34 and 2.78 Å. O3 has 3 Nb (1 at 1.94, 1 at 2.08 and 1 at 2.39 Å, the nearest two 136° apart). The shortest Nb–Nb distance is 3.38 Å, Ca–Nb 3.45 Å and Ca–Ca 3.67 Å.", "Formation energy: −3.057 eV per atom, from fcc Ca (space group Fm-3m), bcc Nb (space group Im-3m) and O₂ molecules.", "Magnetism: no moments survive from a start with parallel spins.", "Band gap (optB86b-vdW): 3.72 eV, indirect, from a point near k = (0, 0, 0.31) to Γ. The least direct gap is 3.79 eV, at Γ. Here k is in the reciprocal axes of the conventional cell."]}, "run_times": {"this_calculation": ["VASP, optB86b-vdW single point, 2 runs (36 atoms): 4.2 min (12 k-points, spin-polarised, light settings) and 5.0 min (50 k-points) on 32 vCPUs.", "The learned potential PET-OMat, finite-difference Hessian to precondition DFT's relaxation (36 atoms): 12 s on 4 vCPUs (AMD EPYC).", "VASP, optB86b-vdW relaxation (36 atoms, 12 k-points, 5 steps): 11 min on 32 vCPUs (AMD EPYC).", "VASP, optB86b-vdW single point with band energies (36 atoms, 24 k-points, bands at 59 k-points): 12 min on 32 vCPUs (AMD EPYC).", "Together these used 17 vCPU-hours."]}}